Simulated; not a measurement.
{"formula": "Cd5V3O(PO4)6", "space_group": "C2/c", "property": "electric field gradients and quadrupole couplings", "method": {"name": "r²SCAN+U (U = 1 eV on V)", "program": "dft", "known_error": "In our tests on 74 crystals, none a known magnet or with a U, 83 quadrupole couplings lay typically 10% from the measured ones, but small ones can be far off, and in four salts with nearly degenerate d orbitals Fe's Mössbauer splittings were mostly 1.6 to 3 times too large."}, "notes": ["The gradients are for atoms at rest. Vzz is the tensor's principal value of largest size. A coupling is the size of eQVzz/h, for the isotope's tabulated quadrupole moment Q (Stone, IAEA, INDC(NDS)-0833, 2021). A site's number counts its element's sites in the structure's order.", "The gradients are those of the magnetic state, whose order, uneven filling of the orbitals or slight distortion can give a site a gradient or an asymmetry that the structure's symmetry forbids. Where it makes a site's atoms differ, the largest is given. An NQR line leaves out the hyperfine field of that order, which would split it.", "The remaining notes are on the crystal's structure and ground state.", "In our tests on oxides, the gap in r²SCAN with a U missed measured ones by 0.5 eV on average, and was about as often too wide as too narrow.", "r²SCAN+U can choose the wrong magnetic order, or give one to a crystal that really has none."], "caution": "Some of these results are doubtful; see the notes after them.", "values": {"sites": {"Cd1": {"Vzz_1e21_V_per_m2": 6.88, "asymmetry": 0.99}, "Cd2": {"Vzz_1e21_V_per_m2": -8.52, "asymmetry": 0.55}, "Cd3": {"Vzz_1e21_V_per_m2": 10.2, "asymmetry": 0.77}, "V1": {"Vzz_1e21_V_per_m2": 9.42, "asymmetry": 0.17, "Vzz_axis": "along b (towards a neighbouring O)", "isotope": "51V", "quadrupole_coupling_size_MHz": 11.8, "highest_NQR_line_MHz": 2.53}, "V2": {"Vzz_1e21_V_per_m2": -6.93, "asymmetry": 0.3, "Vzz_axis": "at 83° to its shortest bond (to O)", "isotope": "51V", "quadrupole_coupling_size_MHz": 8.71, "highest_NQR_line_MHz": 1.85}, "P1": {"Vzz_1e21_V_per_m2": 2.88, "asymmetry": 0.21}, "P2": {"Vzz_1e21_V_per_m2": 1.07, "asymmetry": 0.49}, "P3": {"Vzz_1e21_V_per_m2": -1.2, "asymmetry": 0.64}, "O1": {"Vzz_1e21_V_per_m2": -1.04, "asymmetry": 0.95, "isotope": "17O", "quadrupole_coupling_size_MHz": 0.641, "highest_NQR_line_MHz": 0.171}, "O2": {"Vzz_1e21_V_per_m2": 7.62, "asymmetry": 0.9, "isotope": "17O", "quadrupole_coupling_size_MHz": 4.71, "highest_NQR_line_MHz": 1.27}, "O3": {"Vzz_1e21_V_per_m2": 8.58, "asymmetry": 0.83, "isotope": "17O", "quadrupole_coupling_size_MHz": 5.31, "highest_NQR_line_MHz": 1.44}, "O4": {"Vzz_1e21_V_per_m2": -7.55, "asymmetry": 0.99, "isotope": "17O", "quadrupole_coupling_size_MHz": 4.67, "highest_NQR_line_MHz": 1.24}, "O5": {"Vzz_1e21_V_per_m2": 8.8, "asymmetry": 0.6, "isotope": "17O", "quadrupole_coupling_size_MHz": 5.44, "highest_NQR_line_MHz": 1.54}, "O6": {"Vzz_1e21_V_per_m2": 8.73, "asymmetry": 0.66, "isotope": "17O", "quadrupole_coupling_size_MHz": 5.4, "highest_NQR_line_MHz": 1.51}, "O7": {"Vzz_1e21_V_per_m2": 8.43, "asymmetry": 0.89, "isotope": "17O", "quadrupole_coupling_size_MHz": 5.22, "highest_NQR_line_MHz": 1.4}, "O8": {"Vzz_1e21_V_per_m2": 8.63, "asymmetry": 0.52, "isotope": "17O", "quadrupole_coupling_size_MHz": 5.34, "highest_NQR_line_MHz": 1.53}, "O9": {"Vzz_1e21_V_per_m2": 8.87, "asymmetry": 0.86, "isotope": "17O", "quadrupole_coupling_size_MHz": 5.49, "highest_NQR_line_MHz": 1.49}, "O10": {"Vzz_1e21_V_per_m2": 9.42, "asymmetry": 0.44, "isotope": "17O", "quadrupole_coupling_size_MHz": 5.83, "highest_NQR_line_MHz": 1.69}, "O11": {"Vzz_1e21_V_per_m2": 8.68, "asymmetry": 0.74, "isotope": "17O", "quadrupole_coupling_size_MHz": 5.37, "highest_NQR_line_MHz": 1.48}, "O12": {"Vzz_1e21_V_per_m2": 9.72, "asymmetry": 0.15, "isotope": "17O", "quadrupole_coupling_size_MHz": 6.02, "highest_NQR_line_MHz": 1.8}, "O13": {"Vzz_1e21_V_per_m2": 8.91, "asymmetry": 0.48, "isotope": "17O", "quadrupole_coupling_size_MHz": 5.52, "highest_NQR_line_MHz": 1.59}}}, "structure": {"cell": {"a": 16.913, "b": 4.726, "c": 24.192, "beta": 103.05}, "sites": [["Cd", "4a", 0, 0, 0], ["Cd", "8f", 0.0599, 0.4776, 0.3821], ["Cd", "8f", 0.1671, 0.4789, 0.2096], ["V", "4e", 0, 0.9414, 0.25], ["V", "8f", 0.231, 0.0077, 0.587], ["P", "8f", 0.0717, 0.0437, 0.6406], ["P", "8f", 0.1496, 0.4726, 0.0027], ["P", "8f", 0.1763, 0.0095, 0.3252], ["O", "4e", 0, 0.2799, 0.25], ["O", "8f", 0.0031, 0.1413, 0.592], ["O", "8f", 0.0628, 0.1952, 0.697], ["O", "8f", 0.0651, 0.2765, 0.1477], ["O", "8f", 0.0693, 0.375, 0.477], ["O", "8f", 0.095, 0.1561, 0.8118], ["O", "8f", 0.1338, 0.2054, 0.0358], ["O", "8f", 0.1561, 0.1401, 0.6356], ["O", "8f", 0.168, 0.2679, 0.3621], ["O", "8f", 0.1835, 0.3762, 0.951], ["O", "8f", 0.1996, 0.1105, 0.2697], ["O", "8f", 0.2107, 0.3402, 0.5422], ["O", "8f", 0.2449, 0.1885, 0.8537]], "relaxed_in": "r²SCAN+U (U = 1 eV on V)", "starting_structure": "a measured one from the Crystallography Open Database"}, "ground_state": {"method": "r²SCAN+U", "program": "dft", "energy_above_hull_meV_per_atom": 0, "magnetic_order": "ferrimagnetic", "kind_of_order_is_decided_in_this_method": false}, "notes_on_the_results": {"notes": ["By Löwdin's projections, V1's d orbitals hold 3.24 electrons, and dxy + dx²−y² − (dxz + dyz)/2 − dz² is +0.34, with z along the axis of Vzz; V2's d orbitals hold 3.15 electrons, and dxy + dx²−y² − (dxz + dyz)/2 − dz² is −0.57, with z along the axis of Vzz. These counts move charge from anions to cations, so they compare only between sites with like neighbours, and to about 0.03 electron. A positive imbalance makes Vzz more positive, but uneven p orbitals, which aren't counted, often outweigh it.", "Where the asymmetry is near 1, Vzz's sign and axis say little.", "The remaining notes are on the crystal's structure and ground state.", "The magnetic order is undecided, since the lowest states are too close to rank with confidence.", "The gap depends on the order: in r²SCAN+U and on the same k-points, another state, with opposed spins and no net moment, has a gap that is 0.11 eV wider.", "The electrons with a U may settle in several states, and this is the lowest that a search found in this cell."]}, "run_times": {"this_property": ["r²SCAN+U single point with electric field gradients (78 atoms, 64 k-points, spin-polarised): 9.8 min on 16 vCPUs (Intel Xeon).", "r²SCAN+U single point (78 atoms, 64 k-points, spin-polarised): 8.3 min on 16 vCPUs (Intel Xeon).", "Together these used 4.8 vCPU-hours."]}}